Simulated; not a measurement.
{"formula": "ThMnPN", "space_group": "P4/nmm", "property": "magnetic ground state among collinear orders", "method": {"name": "r²SCAN", "program": "dft", "known_error": "On insulators without a U in our tests, it told rightly whether a magnet has a net moment or is an antiferromagnet in 124 of 135, missed measured ordered moments by 0.4 μB on average, and gave an order to 9 of 22 that really have none. Its competing phases and elements may have used any of our builds. Put on one zero, their energies agreed within 0.13 meV per atom in nine of ten, but about one magnetic run in fifty ended in another state."}, "notes": ["The moments are spins alone, and a site's is that within a sphere whose radius is about 0.4 of its atom's shortest bond.", "The values with spin–orbit coupling rest on a further run, with no atom moved and the spins started along c. All the others leave it out."], "caution": "Some of these results are doubtful; see the notes after them.", "structure": {"origin_choice": 2, "cell": {"a": 4.047, "c": 8.803}, "sites": [["Th", "2c", 0.25, 0.25, 0.3679], ["Mn", "2a", 0.75, 0.25, 0], ["P", "2c", 0.25, 0.25, 0.8447], ["N", "2b", 0.75, 0.25, 0.5]], "relaxed_in": "r²SCAN", "starting_structure": "a calculated one from the Open Quantum Materials Database"}, "values": {"magnetic_order": "antiferromagnetic", "kind_of_order_is_decided_in_this_method": true, "net_moment_μB_per_formula_unit": 0.0, "site_moments_μB": {"Mn": [3.7, -3.7]}, "with_spin_orbit": {"sizes_of_spin_moments_μB": {"Mn": 3.7}}, "without_it_on_the_same_k_points": {"sizes_of_spin_moments_μB": {"Mn": 3.7}}, "list_of_orders": [{"order": "the ground state's order (spins opposed in all of the Mn–Mn pairs at 2.88 Å and none at 8.59 Å)", "energy_meV_per_magnetic_atom": -480}, {"order": "spins opposed in all of the Mn–Mn pairs at 2.88 Å and half at 8.59 Å", "energy_meV_per_magnetic_atom": -480}, {"order": "spins opposed in all of the Mn–Mn pairs at 2.88 Å and all at 8.59 Å", "energy_meV_per_magnetic_atom": -480}, {"order": "spins opposed in 3/4 of the Mn–Mn pairs at 2.88 Å and all at 8.59 Å", "energy_meV_per_magnetic_atom": -442}, {"order": "parallel spins", "energy_meV_per_magnetic_atom": 0}]}, "ground_state": {"method": "r²SCAN", "program": "dft", "energy_above_hull_meV_per_atom": 0}, "notes_on_the_results": {"notes": ["By their coarse meshes of k-points, the list's energies can be several meV off.", "Spins are opposed in all of the Mn–Mn pairs at 2.86 Å and in none at 4.05 Å. The spins form alternating (100) layers, 2.0 Å apart.", "This is the lowest state found from 11 collinear starts. The list's distances and energies, per Mn, are from rougher runs with fewer k-points, on the structure relaxed from parallel spins. With the two compared states relaxed and with the full k-points, this state lies 509 meV per Mn below parallel spins. The list leaves out further states, from −381 up. In the list, the state at 0 is a metal.", "Without a U, the gap in r²SCAN of a compound with moments on an open d shell can be several times too narrow."]}}